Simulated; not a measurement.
{"formula": "Cu2MgSiSe2S2", "space_group": "Fmm2", "property": "point defect", "of": {"defect": "Cu vacancy"}, "method": {"name": "HSE06 supercell at one k-point, with the atoms held where r²SCAN left them after a search in PBEsol, and corrected for its size", "program": "VASP 6.6.1, with our DFT code for the band gap and the permittivities, and pydefect 0.10.1 for the correction"}, "notes": ["Charges from +1 to −1 were calculated, in a supercell of 48 atoms whose images lie 10.2 Å apart. There, at one mean-value k-point, away from Γ, VASP relaxed six defect structures with PBEsol, and then, with r²SCAN, the best at each charge that the defect held. A relaxation stops, often at its first step in the second functional, once it is predicted to gain under 4 meV more in the first or 8 meV in the second, and that gain is counted. One that runs out of steps may have up to 50 meV left. The size correction (after Kumagai and Oba) uses a static permittivity of 8.5 to 8.9 by axis.", "The remaining notes are on the crystal's structure and ground state.", "r²SCAN puts Cu's and Ag's filled d levels too high, so such a compound's gap is typically 0.6 to 1.1 eV too narrow, and can close."], "caution": "Some of these results are doubtful; see the notes after them.", "structure": {"cell": {"a": 7.811, "b": 7.832, "c": 10.548}, "sites": [["Cu", "8b", 0.25, 0.25, 0], ["Mg", "4a", 0, 0, 0.2234], ["Si", "4a", 0, 0, 0.7328], ["Se", "8c", 0, 0.2318, 0.864], ["S", "8d", 0.2214, 0, 0.6101]], "relaxed_in": "r²SCAN", "starting_structure": "a calculated one from the Open Quantum Materials Database"}, "values": {"host_band_gap_eV": 2.41, "stable_charges": [0, -1], "transition_levels": [{"charges": "0/-1", "above_valence_band_eV": 0.14, "below_conduction_band_eV": 2.27, "kind": "shallow acceptor"}]}, "ground_state": {"method": "r²SCAN", "program": "our DFT code", "energy_above_hull_meV_per_atom": 25, "magnetic_order": "none"}, "notes_on_the_results": {"notes": ["VASP then ran HSE06 on two of the defect's structures and on the perfect cell, with the atoms held. Those are the states that were stable in r²SCAN or might become so, and the hybrid hasn't tested any other charge. The valence-band top is the perfect cell's highest level, moved by r²SCAN's step from its k-point to the true top, and the gap of 2.4 eV is HSE06's by our DFT code.", "As the Fermi level rises through the gap, the defect's charge goes from 0 to −1. (0/−1) is shallow: no deeper state of its hole was found, and a hydrogen-like model with a calculated band mass of 0.8 free-electron masses binds it by roughly 0.14 eV. No positive state was found to be stable in the gap.", "Counting from the valence-band top, the study from r²SCAN's energies, in the same gap, has (0/−1) shallow, about 0.14 eV from the valence-band top by a hydrogen-like model.", "At a charge of −1, its 2 nearest S (at first 2.29 Å away) move about 0.05 Å inwards, and its 2 nearest Se (at first 2.43 Å away) move about 0.15 Å inwards.", "In HSE06 some of the charge is in a band at a charge of 0, so that state is left out.", "These further numbers aren't settled. A state at a charge of 0 isn't counted, since some of the charge is in a band. If it is counted, then by HSE06's own states, at 0 and −1, (0/−1) lies 0.20 eV above the valence-band top. The energy of so spread a hole depends on the cell. At its one k-point, the perfect crystal's highest filled level lies 0.14 eV below the valence-band top, and the hole gains up to 0.14 eV by exchange with itself.", "A shallow level's depth isn't the hybrid's own, since the model takes its mass and permittivity from the study in r²SCAN. HSE06 often makes so wide a gap too narrow, by a few tenths of an eV or, in the widest, by over 2 eV, so levels may lie further from one edge or both than is given, and one just inside the true gap may be missed."], "on_the_method": {"known_error": "This sort of defect wasn't checked systematically, but donors' levels deeper than 0.1 eV were 0.3 eV from measured ones on average, and anion vacancies' 0.5 eV."}}, "run_times": {"this_property": ["Our DFT code, r²SCAN single point (8 atoms, 4×4×4 k-mesh): 8 s on 4 vCPUs (AMD EPYC).", "Our DFT code, HSE06 single point with band energies (8 atoms, 4×4×4 k-mesh, bands at 3 k-points): 46 s on 16 vCPUs (AMD EPYC).", "Our DFT code, r²SCAN single point with band energies (8 atoms, 128 k-points, bands at 4 k-points): 9 s on 4 vCPUs (AMD EPYC).", "Our DFT code, r²SCAN DFPT Γ-point phonons, permittivity and Born charges with their ground state (8 atoms, 96 k-points, further k-points of its own for the field's response): 42 s on 16 vCPUs (AMD EPYC).", "pydefect, finite-size charge corrections, 6 runs: 2 to 3 s each on 4 vCPUs (AMD EPYC), summing to 16 s.", "Its runs, timed or not, include those on the perfect crystal, and the semilocal search for the defect's structures."]}}